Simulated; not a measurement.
{"series": "Loss of Me from BMeₙCl₃₋ₙ as a radical, in the gas", "what_changes": "the number of Me ligands, n", "about": "These values are gathered from the members' own records, and the series may have further members that aren't given here. A pair of members is compared in the methods that have both. The methods disagree on it if two put it in opposite orders, each by more than any stated margin, and it's otherwise too close to tell if one is within that margin. Signs are counted likewise. A percentage is null where the mean size is within the margin. Agreement between methods doesn't show that they're right.", "quantities": [{"quantity": "the reaction's enthalpy at 298 K, in kJ/mol", "methods_and_checks": ["Single points, in Gaussian bases, on PBE0-D3(BJ) structures, with shared vibrational and spin–orbit terms. CCSD(T) is in a triple-zeta basis, with MP2's correction to quadruple zeta. A member may never have been made. The check that follows covers only the members that are marked as within it. On 36 measured main-group bond enthalpies (nearly all to H, halogens or alkyls, and none of them to Ga or In), ωB97M-V is off by a mean of 10 kJ/mol (3.1%), and passes the marks that were set beforehand."], "members": [{"member": "BMeCl2", "ωB97M-V": 452.1, "PBE0-D3(BJ)": 432.6, "r²SCAN-D4": 409.3, "ωB97M(2)": 449.0, "CCSD(T)": 437.9}, {"member": "BMe2Cl", "ωB97M-V": 446.9, "PBE0-D3(BJ)": 427.8, "r²SCAN-D4": 405.8, "ωB97M(2)": 444.1, "CCSD(T)": 434.0}, {"member": "BMe3", "ωB97M-V": 439.2, "PBE0-D3(BJ)": 420.7, "r²SCAN-D4": 399.6, "ωB97M(2)": 437.4, "CCSD(T)": 428.7}], "agreement": {"margin": 4.0, "all methods": {"on_each_member's_sign": {"agree": 3, "disagree": 0}, "on_each_pair's_order": {"agree": 2, "disagree": 0, "too_close_to_tell": 1}}, "PBE0-D3(BJ) against ωB97M-V": {"on_each_member's_sign": {"agree": 3, "disagree": 0}, "on_each_pair's_order": {"agree": 3, "disagree": 0}, "mean_difference": -19.0, "mean_absolute_difference_as_percent_of_the_mean_size": 4.3, "mean_absolute_difference_in_changes_between_members_as_percent_of_their_mean_size": 7.8}, "r²SCAN-D4 against ωB97M-V": {"on_each_member's_sign": {"agree": 3, "disagree": 0}, "on_each_pair's_order": {"agree": 2, "disagree": 0, "too_close_to_tell": 1}, "mean_difference": -41.2, "mean_absolute_difference_as_percent_of_the_mean_size": 9.2, "mean_absolute_difference_in_changes_between_members_as_percent_of_their_mean_size": 24.8}, "ωB97M(2) against ωB97M-V": {"on_each_member's_sign": {"agree": 3, "disagree": 0}, "on_each_pair's_order": {"agree": 3, "disagree": 0}, "mean_difference": -2.57, "mean_absolute_difference_as_percent_of_the_mean_size": 0.6, "mean_absolute_difference_in_changes_between_members_as_percent_of_their_mean_size": 10.1}, "CCSD(T) against ωB97M-V": {"on_each_member's_sign": {"agree": 3, "disagree": 0}, "on_each_pair's_order": {"agree": 2, "disagree": 0, "too_close_to_tell": 1}, "mean_difference": -12.5, "mean_absolute_difference_as_percent_of_the_mean_size": 2.8, "mean_absolute_difference_in_changes_between_members_as_percent_of_their_mean_size": 28.7}}}, {"quantity": "the length of the bond that breaks, in Å", "methods_and_checks": ["Relaxed in PBE0-D3(BJ), in the DFT code. On 33 measured gas-phase bond lengths, PBE0-D3(BJ) is off by a mean of 0.009 Å (0.5%), and passes the marks that were set beforehand."], "members": [{"member": "BMeCl2", "PBE0-D3(BJ)": 1.551}, {"member": "BMe2Cl", "PBE0-D3(BJ)": 1.557}, {"member": "BMe3", "PBE0-D3(BJ)": 1.568}]}]}